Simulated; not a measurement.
{"formula": "PrAlO3", "space_group": "Pm-3m", "property": "lattice thermal conductivity", "of": {"temperature_K": 300}, "method": {"name": "harmonic phonons by finite displacements in r²SCAN", "program": "Our DFT code for the forces and phonopy 4.13 for the interpolation, with our own scripts for the force constants and sums", "known_error": "In our tests of r²SCAN, 11 of 136 crystals with a measured structure had an imaginary mode, and in 7 crystals whose lowest mode was at 20i to 73i cm⁻¹, VASP's lay within 9 cm⁻¹ of it."}, "notes": ["Our tests of these vibrations against measurement had no crystal with a partly filled 4f shell in the core.", "The remaining notes are on the crystal's structure and ground state.", "A real form can lie above another if it is made at high pressure or temperature. DFT can also misrank two forms, as r²SCAN puts rutile above anatase, and hcp Co above bcc.", "Pr is calculated as trivalent, with its 4f electrons held in the core, so their moment and levels are left out. Its PAW file is pslibrary's, regenerated with an added f projector that was set by agreement with VASP.", "Pr's filled 4f level can really lie above the anions' bands, and narrow the gap greatly.", "The gap in r²SCAN is usually too narrow, unless a real 4f level lies inside it."], "caution": "Some of these results are doubtful; see the notes after them.", "structure": {"cell": {"a": 3.765}, "sites": [["Pr", "1a", 0, 0, 0], ["Al", "1b", 0.5, 0.5, 0.5], ["O", "3c", 0, 0.5, 0.5]], "relaxed_in": "r²SCAN", "starting_structure": "a calculated one from the Materials Project"}, "values": {"conductivity_W_per_m_K": null}, "ground_state": {"method": "r²SCAN", "program": "our DFT code", "energy_above_hull_meV_per_atom": 12, "magnetic_order_without_4f_moments": "none"}, "notes_on_the_results": {"notes": ["No conductivity was calculated, since the Boltzmann equation needs every phonon to be real.", "There are imaginary modes at 3 of the 14 wavevectors that were calculated. The lowest calculated mode is 163i cm⁻¹ at R. It has 100% of its kinetic energy on O. O moves furthest. So the crystal would distort at 0 K, unless zero-point motion prevents it. Heat can make such a structure stable, which harmonic phonons can't show.", "The remaining notes are on the crystal's structure and ground state.", "The crystal lies 12 meV per atom above another structure of this formula, one from the Materials Project in space group R-3c."]}, "run_times": {"this_property": ["Our DFT code, r²SCAN single point, 10 runs: from 5 s (5 atoms, 8×8×8 k-mesh) to 27 s (10 atoms, 256 k-points) on 4 vCPUs, summing to 3.3 min.", "Our DFT code, r²SCAN single point, 29 runs: from 7 s (20 atoms, 128 k-points) to 44 s (40 atoms, 64 k-points) on 16 vCPUs, summing to 8.3 min.", "Our DFT code, r²SCAN DFPT permittivity and Born charges with their ground state (5 atoms, 256 k-points, 256-point k-mesh for the field's response in a reduced basis, 1,152-point k-mesh for the sum of the electric susceptibility): 49 s on 4 vCPUs (Intel Xeon).", "phonopy, phonon spectrum and thermal properties from given force constants (5 atoms): 2 s on 4 vCPUs (Intel Xeon).", "phonopy, phonon density of states from given force constants (5 atoms): 4 s on 4 vCPUs (Intel Xeon).", "Together these used 2.5 vCPU-hours."]}}